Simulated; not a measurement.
{"material": "amorphous Bi₄₆Al₄₀Te₁₄ oxide", "nominal_atomic_percent": {"Al": 15.56, "Bi": 17.9, "O": 61.09, "Te": 5.45}, "how_its_cells_were_made": "The learned potential PET-MAD-S 1.6 cooled 6 melts of about 101 atoms (starting temperature 3600 to 3900 K) at 80 to 86 K/ps, with its pressure corrected to DFT's, to 45% of their starting temperature, and then to 300 K in a few ps. VASP, in r²SCAN+rVV10 without spin, then relaxed each glass's atoms and volume at 0 K. Springs kept the hot anions from pairing. So fast a quench leaves more disorder than a real glass has, and the composition may really crystallise or unmix.", "cells": 6, "density": {"method": "The volume that VASP's r²SCAN+rVV10 gave after the learned potential's quench.", "known_error": "It was 4% from the measured density (root mean square) in 45 oxide glasses and dense films.", "g_per_cm3": 6.43}, "thermal_conductivity": {"method": "Calculated by the harmonic theory of Allen and Feldman, in r²SCAN+rVV10 without spin, by our plane-wave PAW DFT code. That relaxed each cell's atoms again at its volume, to 0.003 eV/Å, and found its force constants by perturbation theory, at 500 eV and Γ. They were interpolated to 4×4×4 wavevectors, with the long-ranged forces of the Born charges. A mode's diffusivity sums its couplings to the others by the heat flux, and we gave that sum's delta function a Gaussian's standard deviation of 1 to 1.1 meV, which is four spacings of the lower half of the modes. The modes have Bose–Einstein statistics, and the structure is frozen at every temperature. Anharmonicity, the long free paths of sound waves, any electrons' heat and a film's interfaces are left out.", "known_error": "It usually reads low, and it failed its check on films. For about 55 bulk oxide glasses at room temperature, it gave a median 0.8 of the measured value, and 0.65 to 1.1 for eight in ten. About a quarter of those were measured as diffusivities, which we multiplied by our own heat capacities. For 19 oxide and nitride films the median was 0.8 too, but that range was 0.5 to 1.6, and it predicted the changes between one laboratory's films no better than assuming none. In–Zn and In–Ga–Zn oxides read 0.45 to 0.75, and no oxide of Hf or Zr could be checked. Other temperatures are nearly unchecked, and the cold values can be much lower still, as Si₃N₄'s was at 100 K.", "numerical_tests": "In tests on three to fourteen oxide cells each, other k-points, a higher cutoff or HSE06 moved the value at 300 K by under 2%. Twice the atoms moved Al₂O₃'s by 2%, and SiO₂'s by −1 ± 8%. VASP's force constants, with our own sum, agreed within 3% in two cells.", "cautions": ["Some of these results are doubtful; see the notes after them."], "at_300_k_w_per_m_k": 0.545, "its_standard_error_over_the_cells": 0.007, "by_cell_at_300_k_w_per_m_k": {"1": 0.523, "2": 0.549, "3": 0.538, "4": 0.563, "5": 0.565, "6": 0.534}, "thermal_diffusivity_at_300_k_mm2_per_s": 0.262, "by_temperature_w_per_m_k": {"100 K": 0.279, "150 K": 0.381, "200 K": 0.455, "250 K": 0.508, "300 K": 0.545, "400 K": 0.592, "500 K": 0.618, "600 K": 0.634}, "notes_on_the_results": {"cautions": ["In cell 4, some interpolated modes away from Γ are imaginary, and are left out."]}}, "minimum_thermal_conductivity": {"method": "Cahill and Pohl's formula, for comparison, with the speeds of sound from Voigt's averages of VASP's r²SCAN+rVV10 elastic constants. For those a learned potential proposed how the ions follow a strain.", "known_error": "For about 75 oxides and nitrides, the value at 300 K was a median 1.0 times the measured one, and 0.7 to 1.6 for eight in ten. Such cells' Young's moduli average about a fifth under the measured ones, so the speeds are probably a tenth low.", "longitudinal_and_transverse_speeds_km_per_s": [3.56, 1.99], "at_300_k_w_per_m_k": 0.65, "at_high_temperature_w_per_m_k": 0.69}, "thermodynamics": {"method": "Our harmonic sums over the same r²SCAN+rVV10 modes of our DFT code, at constant volume.", "known_error": "They weren't checked against measurements. They leave out anharmonicity, expansion, the glass transition and the configurational entropy.", "heat_capacity_j_per_g_k": {"100 K": 0.152, "150 K": 0.212, "200 K": 0.26, "250 K": 0.296, "300 K": 0.323, "400 K": 0.359, "500 K": 0.38, "600 K": 0.393}, "vibrational_entropy_at_300_k_j_per_k_and_mole_of_atoms": 22.5, "zero_point_energy_mev_per_atom": 67.1}, "vibrations": {"method": "Our sums over the same harmonic r²SCAN+rVV10 modes and Allen–Feldman diffusivities of our DFT code, with the cells pooled. A participation ratio is 1 where all atoms share a mode's energy equally.", "known_error": "They weren't checked against measurements. In four cells of various glasses, VASP's wavenumbers agreed within about 5 cm⁻¹ (root mean square). So small a cell describes the lowest band poorly, and overstates a localised mode's participation ratio.", "columns": ["per cent of the modes", "their mean diffusivity in mm²/s", "per cent of the conductivity at 300 K", "their mean participation ratio at Γ", "per cent of the infrared intensity at Γ, by the Born charges of every cell"], "by_wavenumber_per_cm": {"0 to 100": [16.2, 0.322, 26.1, 0.2, 2.4], "100 to 200": [16.8, 0.239, 19.4, 0.32, 7.9], "200 to 300": [14.5, 0.291, 18.9, 0.37, 11.8], "300 to 400": [13.0, 0.282, 14.7, 0.34, 13.0], "400 to 500": [11.2, 0.256, 10.0, 0.28, 15.7], "500 to 600": [8.2, 0.209, 5.0, 0.22, 13.8], "600 to 700": [7.9, 0.177, 3.4, 0.18, 14.4], "700 to 800": [7.0, 0.146, 2.0, 0.12, 11.4], "800 to 900": [3.9, 0.101, 0.6, 0.07, 7.1], "900 to 1000": [1.3, 0.027, 0.0, 0.03, 2.3], "1000 to 1100": [0.1, 0.009, 0.0, 0.02, 0.1]}}, "dielectric_response": {"method": "Perturbation theory in r²SCAN+rVV10 by our DFT code, on a shifted 2×2×2 mesh, with the ions' part from the harmonic modes at Γ. One soft mode can dominate that part in a cell, so these are medians over every cell.", "known_error": "These weren't themselves checked against measurements. In 356 oxide cells both constants were a median 2% above those of a method in VASP, whose static constant erred by about 25% against measured oxides. That one was 1.6 to 1.8 times too high for five of nine films with much La or Zr, and only 0.4 to 0.6 of the four highest measured constants, those of Nb₂O₅, SrTa₂O₆, LaLuO₃ and a bismuth borate.", "electronic_dielectric_constant": 4.27, "static_dielectric_constant": 19.8, "mean_born_charges_e": {"Al": 2.86, "Bi": 3.93, "O": -2.23, "Te": 3.73}}, "run_times": ["r²SCAN+rVV10 relaxation, perturbation theory with a field and Allen–Feldman sums in our DFT code, 6 runs (98 to 103 atoms): 544 to 886 s each on 16 vCPUs (AMD EPYC, Intel Xeon)."]}